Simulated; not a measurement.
{"formula": "C10H12IN5O3", "space_group": "P2_1", "property": "refractive index and optical absorption", "method": {"name": "r²SCAN+rVV10 by independent particles, moved to HSE06's gap, without excitons, local fields, phonons or spin–orbit coupling", "program": "dft", "known_error": "In our tests on three crystals of molecules or rare-gas atoms the refractive index was 6 to 9% too high, partly because their relaxed cells are denser than the measured ones."}, "notes": ["The onsets rest on HSE06's gap, which is too narrow in such crystals, and leave out excitons, which lower a real edge and so take back much of that error, or reverse it. In our two tests, that gap lay 0.3 and 0.4 eV above the measured edge of absorption.", "Coordinates of k are in the reciprocal axes of the conventional cell.", "The remaining notes are on the crystal's structure and ground state.", "In a crystal of molecules, the gap in r²SCAN+rVV10 was typically 35 to 45% narrower than by G₀W₀ in our tests."], "values": {"refractive_index_at_long_wavelengths": 1.8, "electronic_permittivity": 3.25, "refractive_index_at_589_nm": 1.85, "refractive_index_at_589_nm_by_polarisation": {"along b": 1.61, "nearly perpendicular to the ab plane": 1.91, "at 8° from a": 1.99}, "birefringence_at_long_wavelengths": 0.335, "birefringence_at_589_nm": 0.378, "abbe_number": 25, "onset_of_direct_absorption_at_1_per_μm_eV": 4.33, "onset_above_band_gap_eV": 0.01, "onset_of_direct_absorption_at_10_per_μm_eV": 4.34, "direct_absorption_at_589_nm_per_μm": 0, "efficiency_of_an_ideal_solar_cell_0.5_μm_thick_by_direct_absorption_percent": 0.0}, "structure": {"cell": {"a": 9.127, "b": 7.032, "c": 9.678, "beta": 110.14}, "sites": [["C", "2a", 0.0213, 0, 0.1892], ["C", "2a", 0.0274, 0.5664, 0.3086], ["C", "2a", 0.1157, 0.0613, 0.3447], ["C", "2a", 0.1392, 0.7246, 0.307], ["C", "2a", 0.1595, 0.873, 0.4296], ["C", "2a", 0.2651, 0.4453, 0.9538], ["C", "2a", 0.3413, 0.4376, 0.7592], ["C", "2a", 0.3985, 0.4237, 0.9146], ["C", "2a", 0.4052, 0.4187, 0.1906], ["C", "2a", 0.456, 0.9097, 0.9694], ["H", "2a", 0.0254, 0.096, 0.1022], ["H", "2a", 0.0542, 0.1595, 0.3921], ["H", "2a", 0.0855, 0.1248, 0.6955], ["H", "2a", 0.0784, 0.4919, 0.4143], ["H", "2a", 0.0794, 0.8417, 0.4886], ["H", "2a", 0.0883, 0.4404, 0.1532], ["H", "2a", 0.2224, 0.129, 0.3425], ["H", "2a", 0.2527, 0.663, 0.3188], ["H", "2a", 0.2148, 0.9006, 0.9078], ["H", "2a", 0.3228, 0.8878, 0.6319], ["H", "2a", 0.3161, 0.8973, 0.0942], ["H", "2a", 0.4121, 0.4109, 0.3047], ["O", "2a", -0.001, 0.4394, 0.1884], ["O", "2a", 0.0887, 0.8256, 0.1687], ["O", "2a", 0.315, 0.8714, 0.529], ["N", "2a", 0.1432, 0.4751, 0.8279], ["N", "2a", 0.1899, 0.4679, 0.7078], ["N", "2a", 0.2627, 0.4387, 0.0918], ["N", "2a", 0.32, 0.901, 0.9912], ["N", "2a", 0.4576, 0.9076, 0.8302], ["I", "2a", 0.4686, 0.4101, 0.6201]], "relaxed_in": "r²SCAN+rVV10", "starting_structure": "a measured one from the Crystallography Open Database"}, "ground_state": {"method": "r²SCAN+rVV10", "program": "dft", "energy_above_hull_meV_per_atom": 267, "magnetic_order": "none"}, "notes_on_the_results": {"notes": ["Every transition is moved up by 0.82 eV, which makes the least direct gap 4.33 eV, as in HSE06. That is also its band gap, to within 0.02 eV.", "The transition across r²SCAN+rVV10's least direct gap, at the zone-boundary point k = (0, 0, 0.5), is allowed: its Kane energy 2|p|²/m is 1.09 eV, as a mean over polarisations.", "Some polarisation reaches 1 per μm at 4.33 eV, and at 4.44 eV all of them do, a spread of 0.11 eV. The first polarisation lies perpendicular to the bc plane and the last along c, 88° apart.", "Up to 11 eV, the mean ε₂, smoothed by 0.1 eV, has 6 peaks, of which the lowest in energy and the most prominent are 2.8 at 4.5 eV, 1.8 at 5.3 eV, 2.9 at 6.2 eV and 2.9 at 6.8 eV.", "Local fields, which are strong in a molecule or a molecular ion, would lower the index most along its bonds, and can halve the birefringence, though they hardly changed a carbonate's. If p, d or f levels of I form a band edge, spin–orbit coupling mixes them, which can shrink the spread between polarisations.", "The remaining notes are on the crystal's structure and ground state.", "Its volume ends 6% smaller than in the measured structure from which it began. The calculation leaves out thermal and zero-point expansion."]}, "run_times": {"this_property": ["HSE06 single point with band energies (62 atoms, 12 k-points, bands at 7 k-points): 54 s on 16 vCPUs (Intel Xeon).", "r²SCAN+rVV10 single point with independent-particle optics (62 atoms, 36 k-points, 18-point k-mesh for the optics, 257 bands, k·p interpolation between the k-points): 1.9 min on 16 vCPUs (Intel Xeon).", "r²SCAN+rVV10 single point with independent-particle optics (62 atoms, 36 k-points, 1 k-point for the optics, 92 empty bands): 65 s on 16 vCPUs (Intel Xeon).", "Together these used 62 vCPU-minutes."]}}